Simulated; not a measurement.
{"formula": "KTlBeBr4", "space_group": "P2_1/m", "property": "Bader charges", "method": {"name": "r²SCAN+rVV10, with Bader's analysis of the density", "program": "our DFT code", "known_error": "In our tests on over 100 crystals, our DFT code's and VASP's mean charges of an element differed by 0.01 e in the median, and by about 0.3 e at most, in perchlorates, where our DFT code's match a calculation with all the electrons."}, "notes": ["A Bader charge is not an oxidation state: in a salt it's usually smaller, and in an alloy it also counts how the atoms share the space.", "Our own script averages the atoms' charges, and gives any maximum of the density on a bond between two like atoms of a non-metal or metalloid to those atoms.", "The values leave out spin–orbit coupling.", "The remaining notes are on the crystal's structure and ground state.", "Without spin–orbit coupling, the gap in r²SCAN+rVV10 of a halide of Tl or Pb is typically about 10% too narrow.", "With spin–orbit coupling a gap in r²SCAN+rVV10 is usually too narrow, so it needn't be nearer the real one than the gap without."], "structure": {"cell": {"a": 6.687, "b": 7.083, "c": 9.287, "beta": 109.74}, "sites": [["K", "2e", 0.1984, 0.25, 0.0312], ["Tl", "2e", 0.3135, 0.25, 0.5916], ["Be", "2e", 0.8157, 0.25, 0.2218], ["Br", "2e", 0.5911, 0.25, 0.3451], ["Br", "2e", 0.6572, 0.25, 0.9702], ["Br", "4f", -0.0221, 0.5026, 0.716]], "relaxed_in": "r²SCAN+rVV10", "starting_structure": "a calculated one from the Alexandria database"}, "values": {"mean_charges_e": {"K": 0.85, "Tl": 0.73, "Be": 1.68, "Br": -0.82}, "mean_basin_volumes_Å3": {"K": 21.0, "Tl": 32.5, "Be": 2.1, "Br": 37.9}}, "ground_state": {"method": "r²SCAN+rVV10", "program": "our DFT code", "energy_above_hull_meV_per_atom": 0, "magnetic_order": "none"}, "run_times": {"this_property": ["Our DFT code, r²SCAN+rVV10 single point with Bader charges (14 atoms, 96 k-points): 29 s on 16 vCPUs (Intel Xeon)."]}}